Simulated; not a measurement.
{"formula": "CdSc2Se4", "space_group": "Fd-3m", "property": "point defect", "of": {"defect": "Zr on Sc's site"}, "method": {"name": "HSE06 supercell at one k-point, with the atoms held where r²SCAN+rVV10 left them after a search in PBEsol, and corrected for its size", "program": "VASP 6.6.1, with our DFT code for the band gap and the permittivities, and pydefect 0.10.1 for the correction"}, "notes": ["Charges from +1 to −1 were calculated, in a supercell of 56 atoms whose images lie 11.2 Å apart. There, at one mean-value k-point, away from Γ, VASP relaxed nine defect structures with PBEsol, and then, with r²SCAN+rVV10, the best at each charge that the defect held. A relaxation stops, often at its first step in the second functional, once it is predicted to gain under 4 meV more in the first or 8 meV in the second, and that gain is counted. One that runs out of steps may have up to 50 meV left. The size correction (after Kumagai and Oba) uses a static permittivity of 15.5.", "Only the nearest neighbours are listed, so longer bonds may be left out.", "A shallow level's depth isn't the hybrid's own, since the model takes its mass and permittivity from the study in r²SCAN."], "caution": "Some of these results are doubtful; see the notes after them.", "structure": {"origin_choice": 2, "cell": {"a": 11.229}, "sites": [["Cd", "8a", 0.125, 0.125, 0.125], ["Sc", "16d", 0.5, 0.5, 0.5], ["Se", "32e", 0.2596, 0.2596, 0.2596]], "relaxed_in": "r²SCAN+rVV10", "starting_structure": "a calculated one from the Materials Project"}, "values": {"host_band_gap_eV": 1.36, "stable_charges": [1, 0], "transition_levels": [{"charges": "+1/0", "above_valence_band_eV": 1.34, "below_conduction_band_eV": 0.01, "kind": "shallow donor"}]}, "ground_state": {"method": "r²SCAN+rVV10", "program": "our DFT code", "energy_above_hull_meV_per_atom": 0, "magnetic_order": "none"}, "notes_on_the_results": {"notes": ["VASP then ran HSE06 on two of the defect's structures and on the perfect cell, with the atoms held. Those are the states that were stable in r²SCAN or might become so, with any other spin that lay lowest in PBEsol but that neither of the two could hold, and the hybrid hasn't tested any other charge. The valence-band top is the perfect cell's highest level, moved by r²SCAN's step from its k-point to the true top, and the gap of 1.4 eV is HSE06's by our DFT code.", "As the Fermi level rises through the gap, the defect's charge goes from +1 to 0. (+1/0) is shallow: no deeper state of its electron was found, and a hydrogen-like model with a calculated band mass of 0.25 free-electron masses binds it by roughly 0.014 eV. No negative state was found to be stable in the gap.", "Counting from the valence-band top, the study from r²SCAN+rVV10's energies, in the same gap, has (+1/0) shallow, about 0.014 eV from the conduction-band bottom by a hydrogen-like model.", "At a charge of +1, it has 6 Se at 2.68 to 2.70 Å, where Sc had 6 Se at 2.70 Å.", "Where Zr has a partly filled d or f shell, its levels are less sure, since its structures and spins come from semilocal functionals, and a hybrid too can misplace such a shell. At a charge of −1 the extra electrons spread widely from each of the search's usual starting structures that settled in PBEsol, whose conduction band lies too low. So three distorted starting structures were relaxed again at a k-point where that band lies 0.71 eV higher. None gave a settled structure with those electrons localised in the gap. A DX centre isn't ruled out.", "The remaining notes are on the crystal's structure and ground state.", "At its size, the gap in r²SCAN+rVV10 is typically 20 to 40% too narrow, by our tests, and can be under half the real one."], "on_the_method": {"known_error": "Twenty donors' levels were 0.13 eV from measured ones on average, but the eight deeper than 0.1 eV were 0.3 off and the worst 1.2."}}, "run_times": {"this_property": ["Our DFT code, r²SCAN single point, 2 runs (14 atoms): 6 s (3×3×3 k-mesh) and 10 s (5×5×5 k-mesh) on 4 vCPUs (AMD EPYC).", "Our DFT code, r²SCAN single point with band energies, 2 runs (14 atoms, 4×4×4 k-mesh): 10 s (bands at 2 k-points) and 20 s (bands at 32 k-points) on 4 vCPUs (AMD EPYC).", "Our DFT code, HSE06 single point (14 atoms, 4×4×4 k-mesh): 33 s on 16 vCPUs (AMD EPYC 9R45).", "Our DFT code, r²SCAN single point with band energies (14 atoms, 4×4×4 k-mesh, bands at 4 k-points): 5 s on 4 vCPUs (AMD EPYC 9R45).", "Our DFT code, r²SCAN DFPT Γ-point phonons, permittivity and Born charges with their ground state (14 atoms, 4×4×4 k-mesh, 6×6×6 k-mesh for the density and further k-points of its own for the field's response): 2.4 min on 4 vCPUs (Intel Xeon 6975P-C).", "pydefect, finite-size charge corrections, 9 runs: 2 to 3 s each on 4 vCPUs, summing to 20 s.", "Its runs, timed or not, include those on the perfect crystal, and the semilocal search for the defect's structures."]}}